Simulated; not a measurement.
{"formula": "Y3PtAl3Ge2", "space_group": "P-62m", "property": "surface energy and work function", "of": {"face": "(0 0 0 1)", "terminations": ["Y3Pt, with Al3Ge2 at 2.11 Å beneath it as cut", "Al3Ge2, with Y3Pt at 2.11 Å beneath it as cut"]}, "method": {"name": "r²SCAN on a slab", "program": "dft", "known_error": "In our r²SCAN tests, work functions were 0.2 eV too low on average and up to 0.7 (37 faces of 16 crystals), and five elements' mean surface energies within 21% of measurement; compounds' are untested."}, "notes": ["The surface stress is rough: in our test on one face of a metal, it went from 0.8 to 1.9 N/m with the mesh and the thickness.", "The cut breaks 21.4 Y–Al (3.25 to 3.28 Å), 14.2 Y–Ge (2.98 Å) and 7.1 Pt–Al (2.66 Å) bonds per nm², for the two new faces together.", "The slab's two sides differ, so its energy and stress are their means, and any pair of numbers is in the order of the terminations.", "The slab is bare and stoichiometric. A learned potential (PET-OMat) chose its cut and starting positions, from which r²SCAN relaxed it, with its middle held. A reconstruction may have been missed, and no other thickness was tried.", "The values leave out spin–orbit coupling."], "structure": {"cell": {"a": 6.973, "c": 4.227}, "sites": [["Y", "3f", 0.4147, 0, 0], ["Pt", "1a", 0, 0, 0], ["Al", "3g", 0.7693, 0, 0.5], ["Ge", "2d", "1/3", "2/3", 0.5]], "relaxed_in": "r²SCAN", "starting_structure": "a calculated one from the Open Quantum Materials Database", "slab": {"atoms": 27, "thickness_A": 12.7, "surface_cell": {"a": 6.97, "b": 6.97, "gamma": 120.0}}}, "values": {"mean_surface_energy_J_per_m2": 1.75, "work_function_eV": [3.56, 4.8], "mean_tensile_surface_stress_averaged_over_directions_N_per_m": 2.3, "outer_atoms_move_out_from_slab_middle_A": [{"Y": 0.06, "Pt": -0.24}, {"Al": 0.03, "Ge": 0.1}]}, "ground_state": {"method": "r²SCAN", "program": "dft", "energy_above_hull_meV_per_atom": 0, "magnetic_order": "none"}, "run_times": {"this_property": ["The learned potential PET-OMat, first guess at the structure, which DFT may not use (9 atoms): 7 s on 4 vCPUs (AMD EPYC).", "The learned potential PET-OMat, screening and relaxations of candidate slabs, 3 runs (at most 112 atoms): from 18 s (1 face) to 2.8 min (11 faces) on 16 vCPUs, summing to 3.8 min.", "r²SCAN relaxation in a fixed cell, 3 runs (27 atoms, cell with vacuum): from 25 s (36 k-points, 4 steps) to 42 s (54 k-points, 6 steps) on 16 vCPUs, summing to 93 s.", "r²SCAN single point, 3 runs (27 atoms, cell with vacuum): from 20 s (64 k-points) to 41 s (104 k-points) on 16 vCPUs (AMD EPYC), summing to 88 s.", "r²SCAN single point, 3 runs (9 atoms): from 15 s (1,024 k-points) to 48 s (1,235 k-points) on 4 vCPUs (AMD EPYC), summing to 1.8 min.", "Together these used 1.9 vCPU-hours.", "These runs were for 3 cuts of its faces together."]}}